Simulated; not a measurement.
{"formula": "BiSb3Te6", "space_group": "Cm", "property": "point defect", "of": {"defect": "Te on Bi's site"}, "method": {"name": "HSE06 supercell at one k-point, with the atoms held where r²SCAN+rVV10 left them after a search in PBEsol, and corrected for its size", "program": "VASP 6.6.1, with our DFT code for the band gap and the permittivities, our DFT code for the step to the valence-band top, and pydefect 0.10.1 for the correction", "known_error": "This sort of defect wasn't checked systematically, but donors' levels deeper than 0.1 eV were 0.3 eV from measured ones on average, and anion vacancies' 0.5 eV. Any check of this hybrid's levels against measurement, here or in the notes, used r²SCAN's step from the supercell's highest filled level to the valence-band top. None was repeated with the hybrid's own step, which is used here. That step is calculated in our DFT code, and is taken to be the same in VASP. At its one k-point the perfect supercell has relaxed to a structure that differs by 0.06 Å (root mean square) from the crystal's own cell. The band edges are that cell's, and the supercell's may differ, so the levels' places in the gap are less sure."}, "notes": ["The remaining notes are on the crystal's structure and ground state.", "The ground state's two gaps alone don't show whether spin–orbit coupling has inverted the bands.", "Without spin–orbit coupling, the gap in r²SCAN+rVV10 of a compound of Pb, Bi or Po can be far wider than the real one, as it is in PbTe and Bi₂Te₃.", "With spin–orbit coupling a gap in r²SCAN+rVV10 is usually too narrow, unless the bands are inverted, so it needn't be nearer the real one than the gap without."], "caution": "Some of these results are doubtful; see the notes after them.", "values": {"host_band_gap_eV": 0.52, "stable_charges": [1, 0, -1], "further_charges_may_be_stable": true, "transition_levels": [{"charges": "+1/0", "above_valence_band_eV": 0.41, "below_conduction_band_eV": 0.11}, {"charges": "0/-1", "above_valence_band_eV": 0.49, "below_conduction_band_eV": 0.02}]}, "structure": {"cell": {"a": 20.88, "b": 4.313, "c": 7.473, "beta": 96.87}, "sites": [["Bi", "2a", 0, 0, 0], ["Sb", "2a", 0.1931, 0, 0.3981], ["Sb", "2a", 0.4961, 0, 0.5022], ["Sb", "2a", 0.6881, 0, 0.8981], ["Te", "2a", 0.095, 0, 0.6962], ["Te", "2a", 0.2715, 0, 0.0896], ["Te", "2a", 0.4147, 0, 0.7988], ["Te", "2a", 0.5965, 0, 0.2028], ["Te", "2a", 0.7718, 0, 0.5937], ["Te", "2a", 0.9153, 0, 0.3132]], "relaxed_in": "r²SCAN+rVV10", "starting_structure": "a calculated one from the Alexandria database"}, "ground_state": {"method": "r²SCAN+rVV10", "program": "our DFT code", "energy_above_hull_meV_per_atom": 0, "magnetic_order": "none"}, "notes_on_the_results": {"notes": ["Charges from +1 to −3 were calculated, in a supercell of 50 atoms whose images lie 11.4 Å apart. There, at one mean-value k-point, away from Γ, VASP relaxed 18 defect structures with PBEsol, and then, with r²SCAN+rVV10, the best at each charge that the defect held. A relaxation stops, often at its first step in the second functional, once it is predicted to gain under 4 meV more in the first or 8 meV in the second, and that gain is counted. One that runs out of steps may have up to 50 meV left. The size correction (after Kumagai and Oba) uses a static permittivity of 24 to 196 by axis, from our DFT code's perturbation theory with r²SCAN. That functional gives this crystal a direct gap of only 0.38 eV, so the permittivity is a rough one, from a coarse k-mesh that avoids the points of high symmetry.", "VASP then ran HSE06 on five of the defect's structures and on the perfect cell, with the atoms held. Those are the states that were stable in r²SCAN or might become so, and the hybrid hasn't tested any other charge. The valence-band top is the perfect cell's highest level, moved by HSE06's own step from its k-point to the true top, and the gap of 0.5 eV is HSE06's by our DFT code. These values leave out spin–orbit coupling, which narrows the ground state's gap by 0.29 eV. The step from the perfect cell's highest filled level to the valence-band top is 0.43 eV, by two HSE06 runs in our DFT code on r²SCAN+rVV10's structures: the perfect supercell at its one k-point, and the crystal's own cell on a k-mesh. Having only one k-point shifts that level, usually downwards through the exact exchange, and counting the step from it cancels that error.", "As the Fermi level rises through the gap, the defect's charge goes from +1 to 0, then −1. (+1/0) lies 0.41 eV above the valence-band top and 0.11 eV below the conduction-band bottom. (0/−1) lies 0.49 eV above the valence-band top and 0.02 eV below the conduction-band bottom.", "Counting from the valence-band top, the study from r²SCAN+rVV10's energies, in the same gap, has (+1/0) at 0.42 eV.", "At a charge of +1, it has 6 Te at 3.02 to 3.22 Å, where Bi had 6 Te at 3.07 to 3.21 Å. At a charge of 0, with one unpaired electron and 60% of the atoms' spin on two Te, it has 6 Te at 2.98 to 3.37 Å, where Bi had 6 Te at 3.07 to 3.21 Å. At a charge of −1, it has 6 Te at 2.96 to 3.56 Å, where Bi had 6 Te at 3.07 to 3.21 Å.", "At a charge of −1 the extra electrons spread widely from each of the search's usual starting structures that settled in PBEsol, whose conduction band lies too low. A DX centre isn't ruled out.", "Places off the site weren't searched at a charge of +1, and so small an ion may lie lower at one. Only the nearest neighbours are listed, so longer bonds may be left out.", "The charge 0 is stable by only 0.04 eV, which is within this method's error, so it may not be stable at all. The level (0/−1) lies so near the conduction-band bottom that the charge −1 may not be stable."]}, "run_times": {"this_property": ["Our DFT code, r²SCAN single point, 2 runs (10 atoms): 8 s (36 k-points) and 26 s (135 k-points) on 4 vCPUs (AMD EPYC).", "Our DFT code, r²SCAN single point with band energies (10 atoms, 80 k-points, bands at 130 k-points): 25 s on 16 vCPUs (AMD EPYC).", "Our DFT code, r²SCAN single point with band energies, 3 runs (10 atoms): from 19 s (64 k-points, bands at 4 k-points) to 23 s (80 k-points, bands at 5 k-points) on 4 vCPUs (AMD EPYC), summing to 63 s.", "Our DFT code, HSE06 single point with band energies (10 atoms, 64 k-points, bands at 6 k-points): 6.8 min on 16 vCPUs (AMD EPYC).", "Our DFT code, r²SCAN DFPT permittivity and Born charges with their ground state (10 atoms, 25 k-points): 2.1 min on 16 vCPUs (AMD EPYC).", "Our DFT code, r²SCAN DFPT Γ-point phonons with their ground state (10 atoms, 25 k-points): 9.8 min on 16 vCPUs (AMD EPYC).", "pydefect, finite-size charge corrections, 23 runs: 2 to 5 s each on 4 vCPUs, summing to 62 s.", "Our DFT code, HSE06 single point of the perfect supercell for the step to the valence-band top (50 atoms, 1 k-point): 17 s on 16 vCPUs (Intel Xeon).", "Our DFT code, HSE06 single point with band edges for the step to the valence-band top (10 atoms, 72 k-points): 25 s on 16 vCPUs (Intel Xeon).", "Its runs, timed or not, include those on the perfect crystal, and the semilocal search for the defect's structures."]}}